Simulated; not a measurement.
{"material": "β-Al₁.₂₅Ga₀.₇₅O₃/β-Al₀.₂₅Ga₁.₇₅O₃ on β-Al₁.₂₅Ga₀.₇₅O₃(001)", "family": "junctions of β-Ga₂O₃'s alloys", "design": {"substrate": "beta-Al1.25Ga0.75O3", "face": "001", "first": "beta-Al1.25Ga0.75O3", "second": "beta-Al0.25Ga1.75O3"}, "junction": "β-Al₁.₂₅Ga₀.₇₅O₃/β-Al₀.₂₅Ga₁.₇₅O₃ on β-Al₁.₂₅Ga₀.₇₅O₃(001)", "structure": "β-gallia", "substrate": "β-Al₁.₂₅Ga₀.₇₅O₃", "face": "(001)", "method": {"program": "dft", "version": "0.2.0 for most permittivities and relaxations of superlattices", "settings": "PAW at 520 eV. Each layer is relaxed in r²SCAN as a strained bulk crystal. Its band edges are those of a dielectric-dependent hybrid, which is PBE0 with its share of exact exchange set once to the inverse of the layer's electronic permittivity in r²SCAN. r²SCAN adds the shifts from a finer k-mesh and from spin–orbit coupling. The potentials at the atoms of an r²SCAN superlattice line up the two layers, whose middles are held while the interfaces relax, and the barriers are the mean of its two interfaces'."}, "check_against_measurements": {"summary": "The barrier for electrons was compared with 10 measured junctions of β-(Al,Ga)₂O₃ on β-Ga₂O₃ (Bhuiyan et al., 2020, 2021 and 2023; Wakabayashi et al., 2018), each a valence offset from photoemission plus measured gaps, with up to 52% Al, which was rounded to eighths. Its mean error was 0.07 eV in a value and 0.12 eV in a change between two junctions, but nine of the ten come from one laboratory and are uncertain by 0.15 to 0.2 eV, and four are on (100), which isn't offered here since its calculated value depends by up to 0.2 eV on where the alloy's cell is cut. The barrier for holes, on which the type of alignment rests, failed its check, and the face's effect, alloys with In or more Al, other substrates and the gaps are unchecked.", "properties": {"barrier for electrons": {"bar": "met", "least_change_taken_as_resolved": "0.2 eV"}}, "failed": {"barrier for holes": "an error in a change of 0.133 eV, against a bar of 0.06 and 0.125 for predicting no change"}}, "warnings": "An alloy is one small ordered cell, the interfaces are undoped, and the atoms don't vibrate. Whether a layer could be grown, or would relax its strain, separate or take another structure, is untested.", "definitions": "The barrier for electrons is the second layer's conduction edge less the first's, and that for holes is the first's valence edge less the second's. Of the four methods, the last is the result, and the only one that the check against measurements speaks of. The substrate only sets the lattice in the plane. Strain is positive under tension, against a lattice that in an alloy is interpolated linearly between calculated ones.", "barriers_from_the_first_layer_into_the_second_eV": {"r²SCAN": {"electrons": -0.941, "holes": 0.118}, "HSE06": {"electrons": -0.898, "holes": 0.075}, "dielectric-dependent hybrid": {"electrons": -1.035, "holes": -0.173}, "that hybrid with spin–orbit coupling": {"electrons": -1.034, "holes": -0.173}}, "calculated_alignment": "straddling (type I)", "layers": [{"material": "β-Al₁.₂₅Ga₀.₇₅O₃", "is_an_ordered_model_of_an_alloy": true, "strains_along_the_cell_vectors_in_the_plane_percent": [0.0, 0.0], "principal_strains_in_the_plane_percent": [0.0, 0.0], "strain_along_the_growth_percent": -0.11, "mean_bonds_A": {"Al–O": 1.93, "Al–O in tetrahedra": 1.783, "Ga–O in tetrahedra": 1.836}, "electronic_permittivity_r2scan": 3.25, "share_of_exact_exchange": 0.308, "orbitals_of_the_edges_r2scan": {"valence": {"O 2p": 0.981, "Al 3p": 0.006, "Ga 4p": 0.006}, "conduction": {"O 2s": 0.308, "O 2p": 0.065, "Al 3s": 0.233, "Al 3p": 0.005, "Ga 4s": 0.38, "Ga 4p": 0.009}}, "gap_eV": {"r²SCAN": 4.203, "HSE06": 5.343, "dielectric-dependent hybrid": 6.701, "that hybrid with spin–orbit coupling": 6.701}, "structure_before_relaxing_A": {"symbols": ["O", "O", "O", "O", "O", "O", "O", "O", "O", "O", "O", "O", "Al", "Al", "Al", "Al", "Al", "Ga", "Ga", "Ga"], "cell": [[11.975, 0.0, 0.0], [0.0, 2.958, 0.0], [-1.372585, 0.0, 5.521966]], "positions": [[1.824891, 0.0, 0.607416], [7.812391, 1.479, 0.607416], [5.586846, 0.0, 1.419145], [11.574346, 1.479, 1.419145], [9.303506, 0.0, 2.413099], [3.316006, 1.479, 2.413099], [1.29891, 0.0, 3.108867], [7.28641, 1.479, 3.108867], [5.01557, 0.0, 4.102821], [-0.97193, 1.479, 4.102821], [8.777525, 0.0, 4.91455], [2.790025, 1.479, 4.91455], [7.472508, 0.0, 1.733897], [1.485008, 1.479, 1.733897], [3.129907, 0.0, 3.788069], [9.117407, 1.479, 3.788069], [10.61587, 0.0, 1.132003], [4.62837, 1.479, 1.132003], [-0.013455, 0.0, 4.389963], [5.974045, 1.479, 4.389963]]}, "structure_after_relaxing_A": {"symbols": ["O", "O", "O", "O", "O", "O", "O", "O", "O", "O", "O", "O", "Al", "Al", "Al", "Al", "Al", "Ga", "Ga", "Ga"], "cell": [[11.975, 0.0, 0.0], [0.0, 2.958, 0.0], [-1.40248, 0.0, 5.516134]], "positions": [[1.77551, 0.0, 0.654112], [7.805622, 1.479, 0.640788], [5.653427, 0.0, 1.434917], [11.550552, 1.479, 1.408937], [9.306945, -0.0, 2.388745], [3.261224, 1.479, 2.412826], [1.291428, -0.0, 3.087577], [7.324109, 1.479, 3.107372], [4.928849, -0.0, 4.078783], [-1.04264, 1.479, 4.078169], [8.811612, 0.0, 4.920395], [2.761918, 1.479, 4.868961], [7.490085, 0.0, 1.754527], [1.427447, 1.479, 1.753125], [3.104338, -0.0, 3.74991], [9.116916, 1.479, 3.78177], [10.609317, -0.0, 1.13047], [4.616356, 1.479, 1.125934], [-0.029895, 0.0, 4.397177], [5.962082, 1.479, 4.386839]]}}, {"material": "β-Al₀.₂₅Ga₁.₇₅O₃", "is_an_ordered_model_of_an_alloy": true, "strains_along_the_cell_vectors_in_the_plane_percent": [-1.83, -2.15], "principal_strains_in_the_plane_percent": [-2.15, -1.83], "strain_along_the_growth_percent": 1.29, "mean_bonds_A": {"Al–O": 1.924, "Ga–O": 1.977, "Ga–O in tetrahedra": 1.835}, "electronic_permittivity_r2scan": 3.65, "share_of_exact_exchange": 0.274, "orbitals_of_the_edges_r2scan": {"valence": {"O 2p": 0.985, "Ga 3d": 0.007}, "conduction": {"O 2s": 0.319, "O 2p": 0.028, "Al 3s": 0.037, "Ga 4s": 0.596, "Ga 4p": 0.02}}, "gap_eV": {"r²SCAN": 3.379, "HSE06": 4.52, "dielectric-dependent hybrid": 5.493, "that hybrid with spin–orbit coupling": 5.494}, "structure_before_relaxing_A": {"symbols": ["O", "O", "O", "O", "O", "O", "O", "O", "O", "O", "O", "O", "Al", "Ga", "Ga", "Ga", "Ga", "Ga", "Ga", "Ga"], "cell": [[11.975, 0.0, 0.0], [0.0, 2.958, 0.0], [-1.400623, 0.0, 5.685177]], "positions": [[1.821807, 0.0, 0.625369], [7.809307, 1.479, 0.625369], [5.57964, 0.0, 1.46109], [11.56714, 1.479, 1.46109], [9.291253, 0.0, 2.484422], [3.303753, 1.479, 2.484422], [1.283124, 0.0, 3.200755], [7.270624, 1.479, 3.200755], [4.994737, 0.0, 4.224086], [-0.992763, 1.479, 4.224086], [8.752571, 0.0, 5.059808], [2.765071, 1.479, 5.059808], [7.463705, 0.0, 1.785146], [1.476205, 1.479, 1.785146], [3.110673, 0.0, 3.900031], [9.098173, 1.479, 3.900031], [10.610122, 0.0, 1.165461], [4.622622, 1.479, 1.165461], [-0.035745, 0.0, 4.519716], [5.951755, 1.479, 4.519716]]}, "structure_after_relaxing_A": {"symbols": ["O", "O", "O", "O", "O", "O", "O", "O", "O", "O", "O", "O", "Al", "Ga", "Ga", "Ga", "Ga", "Ga", "Ga", "Ga"], "cell": [[11.975, 0.0, 0.0], [0.0, 2.958, 0.0], [-1.386827, 0.0, 5.689284]], "positions": [[1.863444, 0.0, 0.629635], [7.820184, 1.479, 0.693454], [5.641169, 0.0, 1.44975], [11.549859, 1.479, 1.423872], [9.25295, 0.0, 2.465221], [3.340559, 1.479, 2.50026], [1.286133, 0.0, 3.191131], [7.251416, 1.479, 3.143126], [5.039368, 0.0, 4.272608], [-0.998859, 1.479, 4.242609], [8.669981, 0.0, 5.03631], [2.748751, 1.479, 5.071397], [7.442525, 0.0, 1.812293], [1.460413, 1.479, 1.801434], [3.16997, 0.0, 3.897756], [9.108569, 1.479, 3.858769], [10.5314, 0.0, 1.117574], [4.62007, 1.479, 1.150041], [0.024389, 0.0, 4.549857], [6.059441, 1.479, 4.585747]]}}], "superlattice": {"thicknesses_A": {"β-Al₀.₂₅Ga₁.₇₅O₃": 14.2, "β-Al₁.₂₅Ga₀.₇₅O₃": 13.8}, "atoms_held": [1, 4, 7, 10, 13, 16, 19, 21, 23, 25, 26, 28, 31, 34, 37, 39, 41, 44, 46, 48, 51, 53, 54, 56, 58, 60, 63, 66, 69, 72, 75, 78, 80, 82, 85, 88, 91, 93, 95, 98], "structure_before_relaxing_A": {"symbols": ["O", "O", "O", "O", "O", "O", "O", "O", "O", "O", "O", "O", "O", "O", "O", "O", "O", "O", "O", "O", "O", "O", "O", "O", "O", "O", "O", "O", "O", "O", "Al", "Al", "Al", "Ga", "Ga", "Ga", "Ga", "Ga", "Ga", "Ga", "Ga", "Ga", "Ga", "Ga", "Ga", "Ga", "Ga", "Ga", "Ga", "Ga", "O", "O", "O", "O", "O", "O", "O", "O", "O", "O", "O", "O", "O", "O", "O", "O", "O", "O", "O", "O", "O", "O", "O", "O", "O", "O", "O", "O", "O", "O", "Al", "Al", "Al", "Al", "Al", "Al", "Al", "Al", "Al", "Al", "Al", "Al", "Ga", "Ga", "Ga", "Ga", "Ga", "Ga", "Ga", "Ga"], "cell": [[11.975, 0.0, 0.0], [0.0, 2.958, 0.0], [5.001732, 0.0, 28.013545]], "positions": [[1.863444, 0.0, 0.629635], [12.451617, 0.0, 6.318919], [11.06479, 0.0, 12.008203], [7.820184, 1.479, 0.693454], [6.433357, 1.479, 6.382738], [5.04653, 1.479, 12.072022], [5.641169, 0.0, 1.44975], [4.254342, 0.0, 7.139034], [2.867515, 0.0, 12.828318], [11.549859, 1.479, 1.423872], [10.163032, 1.479, 7.113156], [8.776205, 1.479, 12.80244], [9.25295, 0.0, 2.465221], [7.866123, 0.0, 8.154505], [6.479296, 0.0, 13.843789], [3.340559, 1.479, 2.50026], [1.953732, 1.479, 8.189544], [12.541905, 1.479, 13.878828], [1.286133, 0.0, 3.191131], [11.874306, 0.0, 8.880415], [7.251416, 1.479, 3.143126], [5.864589, 1.479, 8.83241], [5.039368, 0.0, 4.272608], [3.652541, 0.0, 9.961892], [10.976141, 1.479, 4.242609], [9.589314, 1.479, 9.931893], [8.669981, 0.0, 5.03631], [7.283154, 0.0, 10.725594], [2.748751, 1.479, 5.071397], [13.336924, 1.479, 10.760681], [7.442525, 0.0, 1.812293], [6.055698, 0.0, 7.501577], [4.668871, 0.0, 13.190861], [1.460413, 1.479, 1.801434], [12.048586, 1.479, 7.490718], [10.661759, 1.479, 13.180002], [3.16997, 0.0, 3.897756], [1.783143, 0.0, 9.58704], [9.108569, 1.479, 3.858769], [7.721742, 1.479, 9.548053], [10.5314, 0.0, 1.117574], [9.144573, 0.0, 6.806858], [7.757746, 0.0, 12.496142], [4.62007, 1.479, 1.150041], [3.233243, 1.479, 6.839325], [13.821416, 1.479, 12.528609], [11.999389, 0.0, 4.549857], [10.612562, 0.0, 10.239141], [6.059441, 1.479, 4.585747], [4.672614, 1.479, 10.275031], [9.582202, 0.0, 17.635389], [8.179722, 0.0, 23.151523], [3.637314, 1.479, 17.622065], [14.209834, 1.479, 23.138199], [13.460119, 0.0, 18.416194], [12.057639, 0.0, 23.932328], [7.382244, 1.479, 18.390214], [5.979764, 1.479, 23.906348], [5.138637, 0.0, 19.370022], [15.711157, 0.0, 24.886156], [11.067916, 1.479, 19.394103], [9.665436, 1.479, 24.910237], [10.5006, 0.0, 14.55272], [9.09812, 0.0, 20.068854], [7.69564, 0.0, 25.584988], [4.558281, 1.479, 14.572515], [15.130801, 1.479, 20.088649], [13.728321, 1.479, 25.604783], [14.138021, 0.0, 15.543926], [12.735541, 0.0, 21.06006], [11.333061, 0.0, 26.576194], [8.166532, 1.479, 15.543312], [6.764052, 1.479, 21.059446], [5.361572, 1.479, 26.57558], [6.045784, 0.0, 16.385538], [4.643304, 0.0, 21.901672], [15.215824, 0.0, 27.417806], [11.97109, 1.479, 16.334104], [10.56861, 1.479, 21.850238], [9.16613, 1.479, 27.366372], [15.296777, 0.0, 18.735804], [13.894297, 0.0, 24.251938], [9.234139, 1.479, 18.734402], [7.831659, 1.479, 24.250536], [12.31351, 0.0, 15.215053], [10.91103, 0.0, 20.731187], [9.50855, 0.0, 26.247321], [6.351088, 1.479, 15.246913], [4.948608, 1.479, 20.763047], [15.521128, 1.479, 26.279181], [6.441009, 0.0, 18.111747], [5.038529, 0.0, 23.627881], [12.423048, 1.479, 18.107211], [11.020568, 1.479, 23.623345], [9.179277, 0.0, 15.86232], [7.776797, 0.0, 21.378454], [6.374317, 0.0, 26.894588], [3.196254, 1.479, 15.851982], [13.768774, 1.479, 21.368116], [12.366294, 1.479, 26.88425]]}, "structure_after_relaxing_A": {"symbols": ["O", "O", "O", "O", "O", "O", "O", "O", "O", "O", "O", "O", "O", "O", "O", "O", "O", "O", "O", "O", "O", "O", "O", "O", "O", "O", "O", "O", "O", "O", "Al", "Al", "Al", "Ga", "Ga", "Ga", "Ga", "Ga", "Ga", "Ga", "Ga", "Ga", "Ga", "Ga", "Ga", "Ga", "Ga", "Ga", "Ga", "Ga", "O", "O", "O", "O", "O", "O", "O", "O", "O", "O", "O", "O", "O", "O", "O", "O", "O", "O", "O", "O", "O", "O", "O", "O", "O", "O", "O", "O", "O", "O", "Al", "Al", "Al", "Al", "Al", "Al", "Al", "Al", "Al", "Al", "Al", "Al", "Ga", "Ga", "Ga", "Ga", "Ga", "Ga", "Ga", "Ga"], "cell": [[11.975, 0.0, 0.0], [0.0, 2.958, 0.0], [5.001732, 0.0, 28.013545]], "positions": [[1.872147, -0.0, 0.644972], [12.451617, 0.0, 6.318919], [11.071677, 0.0, 11.996464], [7.806257, 1.479, 0.686584], [6.433357, 1.479, 6.382738], [5.062704, 1.479, 12.077516], [5.635964, -0.0, 1.455898], [4.254342, 0.0, 7.139034], [2.888562, 0.0, 12.837233], [11.555058, 1.479, 1.455285], [10.163032, 1.479, 7.113156], [8.7774, 1.479, 12.781167], [9.250549, 0.0, 2.456967], [7.866123, 0.0, 8.154505], [6.479841, -0.0, 13.884417], [3.34353, 1.479, 2.502966], [1.953732, 1.479, 8.189544], [12.535957, 1.479, 13.880919], [1.291649, -0.0, 3.201282], [11.874306, 0.0, 8.880415], [7.25208, 1.479, 3.142994], [5.864589, 1.479, 8.83241], [5.040714, -0.0, 4.275693], [3.652541, 0.0, 9.961892], [10.974418, 1.479, 4.247172], [9.589314, 1.479, 9.931893], [8.669981, 0.0, 5.03631], [7.28048, -0.0, 10.729949], [2.748751, 1.479, 5.071397], [13.346996, 1.479, 10.766731], [7.43762, -0.0, 1.814633], [6.055698, 0.0, 7.501577], [4.69889, 0.0, 13.19773], [1.462407, 1.479, 1.818184], [12.048586, 1.479, 7.490718], [10.661152, 1.479, 13.157182], [3.17398, -0.0, 3.900864], [1.783143, 0.0, 9.58704], [9.109183, 1.479, 3.857027], [7.721742, 1.479, 9.548053], [10.543212, 0.0, 1.118452], [9.144573, 0.0, 6.806858], [7.740265, -0.0, 12.510942], [4.614794, 1.479, 1.143989], [3.233243, 1.479, 6.839325], [13.82822, 1.479, 12.536264], [11.999389, 0.0, 4.549857], [10.608727, 0.0, 10.232175], [6.059441, 1.479, 4.585747], [4.674782, 1.479, 10.277643], [9.570762, 0.0, 17.624616], [8.179722, 0.0, 23.151523], [3.639359, 1.479, 17.624802], [14.209834, 1.479, 23.138199], [13.460119, 0.0, 18.416194], [12.05177, 0.0, 23.925051], [7.382244, 1.479, 18.390214], [5.977056, 1.479, 23.91907], [5.138637, 0.0, 19.370022], [15.710439, 0.0, 24.87673], [11.067916, 1.479, 19.394103], [9.670895, 1.479, 24.917974], [10.51986, -0.0, 14.562881], [9.09812, 0.0, 20.068854], [7.697029, -0.0, 25.592624], [4.529923, 1.479, 14.554605], [15.130801, 1.479, 20.088649], [13.714527, 1.479, 25.586529], [14.14898, 0.0, 15.545302], [12.735541, 0.0, 21.06006], [11.354509, -0.0, 26.593166], [8.156379, 1.479, 15.506453], [6.764052, 1.479, 21.059446], [5.347327, 1.479, 26.611319], [6.032379, -0.0, 16.389786], [4.643304, 0.0, 21.901672], [15.153588, 0.0, 27.347096], [11.984975, 1.479, 16.329962], [10.56861, 1.479, 21.850238], [9.185515, 1.479, 27.376286], [15.296777, 0.0, 18.735804], [13.877344, -0.0, 24.248081], [9.234139, 1.479, 18.734402], [7.837077, 1.479, 24.258333], [12.333556, 0.0, 15.211719], [10.91103, 0.0, 20.731187], [9.524803, -0.0, 26.263061], [6.32748, 1.479, 15.246157], [4.948608, 1.479, 20.763047], [15.513364, 1.479, 26.237366], [6.440106, -0.0, 18.113132], [5.038529, 0.0, 23.627881], [12.423973, 1.479, 18.103722], [11.020568, 1.479, 23.623345], [9.169098, 0.0, 15.844402], [7.776797, 0.0, 21.378454], [6.377559, -0.0, 26.905864], [3.195642, 1.479, 15.854727], [13.768774, 1.479, 21.368116], [12.387956, 1.479, 26.917382]]}}, "run_times": ["r²SCAN relaxation of a strained layer in the DFT code, 2 runs (20 atoms): 23 to 34 s each on 16 vCPUs (AMD EPYC).", "r²SCAN bands and permittivity of a strained layer in the DFT code, 2 runs (20 atoms): 89 to 157 s each on 16 vCPUs (AMD EPYC).", "r²SCAN, HSE06, dielectric-dependent hybrid and spin–orbit levels of a strained layer in the DFT code, 2 runs (20 atoms): 55 to 85 s each on 16 vCPUs (AMD EPYC).", "r²SCAN relaxation of the superlattice (100 atoms): 136 s on 16 vCPUs (AMD EPYC)."]}